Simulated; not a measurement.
{"material": "amorphous Si₀.₅Ta₀.₅O₁.₉₃N₀.₂₁ on GaN", "family": "amorphous insulators on GaN and silicon carbide", "design": {"channel": "GaN", "host": "Si", "guest": "Ta", "share": 0.5, "nitrogen": 0.1}, "what": "one cell of amorphous Si₀.₅Ta₀.₅O₁.₉₃N₀.₂₁", "formula": "Ta17N7O66Si17", "method": "Quenched from the melt with the learned potential PET-MAD, which also gave the vibrations, and relaxed with its cell in r²SCAN (our DFT code). The gap with vibrations is from one snapshot, so its difference from the gap at rest is noisy. A gap is at Γ. It passes over one filled level for every 20 anions, and up to as many empty ones that are spread over fewer than ten atoms. The optical permittivity is from r²SCAN in VASP.", "check_against_measurements": {"summary": "Barriers for holes were compared with 18 photoemission values from three groups, mostly of simple oxides on GaN. A change of insulator within one group's values was 0.63 eV off, against 1.03 eV for predicting no change, but among the metal oxides alone it was hardly better than predicting no change. Barriers for electrons failed the same check (1.6 eV off, no better than no change), and oxynitrides, the interface's own dipole and the other properties are unchecked.", "properties": {"barrier for holes": {"bar": "missed, with an error in a change of 0.63 eV, where 0.5 was allowed and predicting no change gives 1.03", "least_change_taken_as_resolved": "0.65 eV"}}, "failed": {"barrier for electrons": "an error in a change of 1.63 eV, against a bar of 0.50 and 1.60 for predicting no change"}}, "known_limit": "Against 12 measured cases on GaN and SiC, ten of this method's conduction edges were within about 0.8 eV, as often high as low. MgO's was about 3 eV too low, and that of an oxide of Al and Ti 1.5 eV too high. So a change in the barrier for electrons between insulators was no better than predicting none.", "caveats": ["By our own rule, a cell is partly crystallised if its cations' strongest Bragg peak is over half a perfect crystal's. Glassy ones have 0.15 to 0.4 of it, and some lie between.", "The hybrid's gaps of these glasses can miss those of real films by about 2 eV either way. Silica's is 9.9 eV against a measured 8.9 (Afanas'ev and Stesmans, 2000), and MgO's barriers on GaN are 2.3 eV for holes and 0.1 for electrons, against a measured 1.2 and 2.8 (Supardan and colleagues, 2019)."], "quench_ps": 13.8, "partly_crystallised": false, "density_g_cm3": 4.777, "optical_permittivity_zz": 3.21, "gap_ev": {"r2scan": 3.706, "hse06": 4.685, "dielectric_dependent_pbe0": 5.994, "dielectric_dependent_pbe0_with_vibrations": 6.215}, "cations": {"Si": {"anions_around": 4.0, "median_bond_angstrom": 1.627}, "Ta": {"anions_around": 5.235, "median_bond_angstrom": 1.924}}, "largest_force_left_ev_angstrom": 0.047, "structure_from_learned_potential": {"lattice_angstrom": [[11.751, 0.0, 0.0], [0.0, 11.751, 0.0], [0.0, 0.0, 11.751]], "sites_fractional": [["O", 0.1578, 0.7198, 0.3625], ["O", 0.3099, 0.1918, 0.7568], ["O", 0.9454, 0.6937, 0.8214], ["O", 0.8634, 0.5142, 0.9824], ["Si", 0.9621, 0.9661, 0.4686], ["Si", 0.8998, 0.38, 0.0077], ["Si", 0.578, 0.3935, 0.1403], ["Ta", 0.6984, 0.4966, 0.6522], ["Si", 0.5614, 0.4995, 0.9214], ["Ta", 0.2128, 0.4765, 0.6463], ["O", 0.9587, 0.018, 0.3435], ["O", 0.5862, 0.2617, 0.0984], ["O", 0.6646, 0.6537, 0.639], ["O", 0.6061, 0.9675, 0.8288], ["O", 0.135, 0.7901, 0.143], ["O", 0.6953, 0.6971, 0.4172], ["O", 0.8499, 0.1663, 0.219], ["Ta", 0.2424, 0.0516, 0.71], ["O", 0.0694, 0.4407, 0.7133], ["O", 0.245, 0.0689, 0.5539], ["O", 0.1663, 0.8969, 0.7337], ["O", 0.7308, 0.699, 0.9909], ["O", 0.2909, 0.6477, 0.0731], ["Si", 0.2605, 0.0602, 0.4094], ["O", 0.9158, 0.2863, 0.6791], ["N", 0.4888, 0.7249, 0.5022], ["O", 0.9636, 0.3514, 0.888], ["O", 0.5543, 0.5728, 0.3164], ["O", 0.0551, 0.8692, 0.4902], ["N", 0.7359, 0.0453, 0.0247], ["O", 0.658, 0.5514, 0.8348], ["O", 0.777, 0.8469, 0.1535], ["Ta", 0.3482, 0.2683, 0.467], ["Ta", 0.3589, 0.714, 0.5983], ["Ta", 0.8139, 0.6157, 0.8764], ["O", 0.799, 0.2907, 0.0286], ["O", 0.3124, 0.5694, 0.5541], ["N", 0.84, 0.4934, 0.7414], ["O", 0.6243, 0.4781, 0.0412], ["Ta", 0.9419, 0.1328, 0.699], ["O", 0.6309, 0.1045, 0.2502], ["Si", 0.9471, 0.3992, 0.7579], ["O", 0.6472, 0.8674, 0.5774], ["O", 0.9782, 0.0737, 0.5545], ["O", 0.8435, 0.9081, 0.5045], ["O", 0.1926, 0.6841, 0.8851], ["O", 0.2226, 0.3598, 0.5411], ["Ta", 0.4994, 0.0304, 0.2926], ["Si", 0.7074, 0.729, 0.1269], ["O", 0.3854, 0.8469, 0.9826], ["O", 0.9743, 0.3888, 0.1211], ["Ta", 0.2064, 0.6532, 0.2224], ["Si", 0.3474, 0.4015, 0.2434], ["O", 0.4684, 0.599, 0.9341], ["O", 0.1984, 0.1907, 0.385], ["Ta", 0.7666, 0.9839, 0.8467], ["Ta", 0.0976, 0.7555, 0.783], ["O", 0.2647, 0.8214, 0.5309], ["Si", 0.4907, 0.0433, 0.8258], ["O", 0.0914, 0.1166, 0.7483], ["O", 0.3593, 0.7267, 0.2748], ["Ta", 0.1019, 0.9166, 0.0625], ["Ta", 0.7205, 0.5357, 0.3341], ["O", 0.7777, 0.0524, 0.6683], ["N", 0.959, 0.9881, 0.1168], ["O", 0.4984, 0.3845, 0.8821], ["Ta", 0.4474, 0.303, 0.7487], ["Si", 0.6288, 0.7366, 0.5323], ["O", 0.2545, 0.3041, 0.1998], ["O", 0.066, 0.5687, 0.2112], ["Si", 0.1463, 0.258, 0.2714], ["O", 0.0754, 0.1603, 0.2059], ["N", 0.4089, 0.363, 0.3655], ["O", 0.2361, 0.0041, 0.0359], ["Ta", 0.507, 0.7244, 0.3163], ["Si", 0.8294, 0.9403, 0.0687], ["O", 0.4409, 0.0596, 0.9533], ["Si", 0.7664, 0.9215, 0.6158], ["Si", 0.175, 0.8415, 0.4243], ["Si", 0.9927, 0.4557, 0.2426], ["O", 0.3774, 0.7203, 0.7577], ["O", 0.7586, 0.6294, 0.2053], ["O", 0.2757, 0.5156, 0.2646], ["O", 0.8035, 0.8619, 0.7366], ["Si", 0.3711, 0.9752, 0.0341], ["O", 0.3895, 0.9851, 0.7502], ["O", 0.4215, 0.9913, 0.1599], ["Ta", 0.7211, 0.1746, 0.1194], ["O", 0.5305, 0.1689, 0.7858], ["N", 0.213, 0.9502, 0.3424], ["O", 0.1468, 0.6501, 0.6734], ["O", 0.6656, 0.4054, 0.2473], ["Si", 0.9609, 0.0859, 0.2254], ["O", 0.0663, 0.863, 0.9249], ["O", 0.541, 0.8917, 0.3479], ["O", 0.5831, 0.3952, 0.6843], ["O", 0.8802, 0.0999, 0.8457], ["O", 0.8445, 0.8816, 0.9433], ["O", 0.4464, 0.2719, 0.5893], ["O", 0.0681, 0.3621, 0.3146], ["Ta", 0.3473, 0.6996, 0.9349], ["O", 0.8784, 0.4826, 0.3143], ["O", 0.5771, 0.7501, 0.166], ["O", 0.3208, 0.4243, 0.7454], ["O", 0.7243, 0.4782, 0.4957], ["O", 0.4436, 0.4214, 0.148], ["N", 0.3981, 0.1104, 0.3954]]}, "structure_after_r2scan": {"lattice_angstrom": [[11.869, -0.13, 0.273], [-0.13, 11.736, -0.134], [0.273, -0.134, 11.758]], "sites_fractional": [["O", 0.1614, 0.7155, 0.3653], ["O", 0.3076, 0.1985, 0.7558], ["O", 0.9541, 0.6925, 0.822], ["O", 0.8641, 0.5125, 0.9788], ["Si", 0.9634, 0.9577, 0.4732], ["Si", 0.9035, 0.3804, 0.0033], ["Si", 0.5777, 0.3889, 0.1335], ["Ta", 0.7012, 0.4971, 0.6484], ["Si", 0.5615, 0.5079, 0.92], ["Ta", 0.2162, 0.4797, 0.6461], ["O", 0.9509, 0.0106, 0.3502], ["O", 0.5916, 0.2563, 0.0929], ["O", 0.6562, 0.6492, 0.6355], ["O", 0.6022, 0.9842, 0.8358], ["O", 0.1321, 0.7877, 0.153], ["O", 0.6975, 0.6932, 0.4166], ["O", 0.8483, 0.1631, 0.2268], ["Ta", 0.2434, 0.0568, 0.7105], ["O", 0.0691, 0.4512, 0.7119], ["O", 0.2426, 0.071, 0.5543], ["O", 0.1706, 0.8996, 0.7405], ["O", 0.7343, 0.6961, 0.9908], ["O", 0.2929, 0.6547, 0.0715], ["Si", 0.2573, 0.0622, 0.4092], ["O", 0.9223, 0.2846, 0.6723], ["N", 0.4876, 0.7251, 0.5011], ["O", 0.9609, 0.3499, 0.8784], ["O", 0.5549, 0.5714, 0.3178], ["O", 0.0583, 0.8665, 0.4909], ["N", 0.7382, 0.0432, 0.0332], ["O", 0.6631, 0.5535, 0.8319], ["O", 0.776, 0.8446, 0.1541], ["Ta", 0.3448, 0.273, 0.466], ["Ta", 0.3537, 0.7158, 0.598], ["Ta", 0.8186, 0.6127, 0.8743], ["O", 0.8053, 0.2893, 0.0345], ["O", 0.3175, 0.5678, 0.5481], ["N", 0.8417, 0.4928, 0.7364], ["O", 0.6219, 0.4771, 0.0353], ["Ta", 0.9451, 0.1324, 0.7025], ["O", 0.6275, 0.1109, 0.2576], ["Si", 0.9475, 0.4003, 0.7505], ["O", 0.6471, 0.8635, 0.5791], ["O", 0.9813, 0.0668, 0.5586], ["O", 0.8501, 0.8916, 0.5175], ["O", 0.1984, 0.6849, 0.8882], ["O", 0.218, 0.3583, 0.5427], ["Ta", 0.4964, 0.0303, 0.2917], ["Si", 0.7097, 0.7248, 0.127], ["O", 0.3841, 0.8566, 0.9778], ["O", 0.9834, 0.3904, 0.1094], ["Ta", 0.2066, 0.6504, 0.2211], ["Si", 0.3437, 0.3969, 0.2378], ["O", 0.4786, 0.6147, 0.9352], ["O", 0.1948, 0.1909, 0.387], ["Ta", 0.7626, 0.9846, 0.8533], ["Ta", 0.1063, 0.757, 0.7915], ["O", 0.2682, 0.8238, 0.5274], ["Si", 0.4866, 0.0539, 0.8233], ["O", 0.0909, 0.1164, 0.7506], ["O", 0.3599, 0.7197, 0.2758], ["Ta", 0.1028, 0.9144, 0.0761], ["Ta", 0.7182, 0.5344, 0.3301], ["O", 0.7829, 0.0425, 0.6769], ["N", 0.9564, 0.9844, 0.1224], ["O", 0.4899, 0.3979, 0.8773], ["Ta", 0.4447, 0.3113, 0.7446], ["Si", 0.6256, 0.7327, 0.5315], ["O", 0.253, 0.2955, 0.198], ["O", 0.0668, 0.5661, 0.2124], ["Si", 0.1437, 0.2531, 0.2739], ["O", 0.073, 0.1512, 0.2144], ["N", 0.3996, 0.3675, 0.361], ["O", 0.2351, 0.007, 0.0525], ["Ta", 0.5037, 0.7217, 0.3168], ["Si", 0.8307, 0.9388, 0.0701], ["O", 0.4276, 0.0735, 0.9495], ["Si", 0.7648, 0.9106, 0.625], ["Si", 0.1796, 0.8399, 0.4249], ["Si", 0.9925, 0.4508, 0.2363], ["O", 0.3803, 0.7221, 0.7551], ["O", 0.7599, 0.6264, 0.2015], ["O", 0.2725, 0.5108, 0.2524], ["O", 0.7859, 0.8514, 0.7467], ["Si", 0.3688, 0.9841, 0.0352], ["O", 0.3902, 0.9935, 0.7453], ["O", 0.4285, 0.9958, 0.1547], ["Ta", 0.7237, 0.1758, 0.1271], ["O", 0.5249, 0.1788, 0.7784], ["N", 0.2164, 0.9485, 0.3415], ["O", 0.1643, 0.6573, 0.6748], ["O", 0.661, 0.4038, 0.24], ["Si", 0.9546, 0.0809, 0.2338], ["O", 0.0732, 0.8594, 0.9376], ["O", 0.532, 0.8914, 0.346], ["O", 0.5882, 0.3936, 0.6821], ["O", 0.876, 0.1021, 0.8485], ["O", 0.8476, 0.8853, 0.9417], ["O", 0.4432, 0.285, 0.5839], ["O", 0.0626, 0.3584, 0.3082], ["Ta", 0.3525, 0.7058, 0.9323], ["O", 0.8739, 0.4766, 0.3035], ["O", 0.5794, 0.7431, 0.167], ["O", 0.3189, 0.4301, 0.744], ["O", 0.7261, 0.4776, 0.4906], ["O", 0.4437, 0.4104, 0.142], ["N", 0.3933, 0.1148, 0.3922]]}, "run_times": ["r²SCAN and HSE06 on the channel's crystal in our DFT code (4 atoms): 11 s on 16 vCPUs (Intel Xeon).", "melt, quench and vibrations of the glass with PET-MAD, 6 runs (107 atoms): 2,102 to 2,209 s each on 4 vCPUs (AMD EPYC).", "r²SCAN relaxation of the glass in our DFT code, 6 runs (107 atoms): 176 to 230 s each on 16 vCPUs (AMD EPYC, Intel Xeon).", "levels of the glass in our DFT code, once with HSE06 and twice with dielectric-dependent PBE0, 6 runs (107 atoms): 232 to 495 s each on 16 vCPUs (AMD EPYC, Intel Xeon).", "melt and quench of the insulator on the channel with PET-MAD, 10 runs (290 atoms): 1,155 to 1,581 s each on 16 vCPUs (AMD EPYC).", "r²SCAN relaxation of the stack in our DFT code, 10 runs (380 atoms): 465 to 951 s each on 16 vCPUs (AMD EPYC, Intel Xeon)."]}